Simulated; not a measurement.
{"formula": "Ba3ReO5Cl2", "space_group": "Cmcm", "property": "orbital make-up of the electronic states", "method": {"name": "r²SCAN, with Löwdin's projections of the states", "program": "our DFT code", "known_error": "In our tests on 61 crystals, our DFT code and VASP agreed within 0.05 eV on a centre and 1 point on a share nine times in ten, but another choice of orbitals often changes a share by 10 to 60% of itself, and typically moves a centre by 0.1 eV, or by 0.3 for an early metal's d and 0.7 for a metal's p."}, "notes": ["Our DFT code projects the states on free atoms' orbitals, made orthogonal by Löwdin's method, and our own script averages over energy, so counts and shares are approximate.", "A shell's centre is the mean energy of the middle 80% of its filled states, over all its element's atoms, and its marks are the means around their 10% and 90% points. Its count includes its share of the bonds, so a formally empty shell has one too.", "What a shell has below the lowest energy that is counted, as in the 2s bands of N, O and F, is left out, so its count can be short.", "Energies are from the valence-band top, and states are counted down to −12 eV, or −17 for Ba 5p. A shell may have gaps between its marks, so its centre is a mean and needn't be a level. Weight in a distant band can pull a mark far out, and the centre too.", "The shares of the highest filled and the lowest empty state are means over any states that are degenerate with them. Those within 0.3 eV can differ, since a flatter band nearby can outweigh that state.", "The rest of the states lies in shells that aren't named, such as most elements' outer s, or in no orbital, as between the atoms. Most metals' empty p shells aren't projected on, so their neighbours' counts and shares take in part of that weight.", "The empty d shell of Ba is projected on for the shares, and not for the counts.", "The d shell of Ba is wide enough to take in part of the neighbours' states, so its weight in the filled states can be too high.", "These states are calculated without spin–orbit coupling, which would split Ba 5p and Re 5d.", "The remaining notes are on the crystal's structure and ground state.", "The magnetic orders were compared without spin–orbit coupling, which is strong on Re, and can change which is lowest.", "r²SCAN can choose the wrong magnetic order, or give one to a crystal that really has none."], "caution": "The crystal's structure or ground state is in some doubt; see the notes after the results.", "values": {"filled_shells": {"Ba 5p": {"electrons_per_atom": 5.9, "centre_eV": -13.09, "lower_mark_eV": -13.4, "upper_mark_eV": -12.1}, "Re 5d": {"electrons_per_atom": 4.1, "centre_eV": -6.35, "lower_mark_eV": -7.2, "upper_mark_eV": -1.3}, "O 2p": {"electrons_per_atom": 4.9, "centre_eV": -4.55, "lower_mark_eV": -6.9, "upper_mark_eV": -2.9}, "Cl 3p": {"electrons_per_atom": 5.7, "centre_eV": -4.39, "lower_mark_eV": -5.0, "upper_mark_eV": -3.8}}, "shares_within_0.3_eV_of_the_valence_band_top_percent": {"Re 5d": 55, "O 2p": 36, "Ba 5d": 5, "the rest": 3}, "shares_within_0.3_eV_of_the_conduction_band_bottom_percent": {"Re 5d": 56, "O 2p": 32, "Ba 5d": 7, "the rest": 5}, "shares_of_the_highest_filled_state_percent": {"Re 5d": 55, "O 2p": 36, "Ba 5d": 4, "Cl 3p": 1, "the rest": 3}, "shares_of_the_lowest_empty_state_percent": {"Re 5d": 54, "O 2p": 29, "Ba 5d": 11, "the rest": 6}}, "structure": {"cell": {"a": 5.808, "b": 13.97, "c": 11.478}, "sites": [["Ba", "4c", 0, 0.0986, 0.25], ["Ba", "8f", 0, 0.3477, 0.0422], ["Re", "4c", 0, 0.763, 0.25], ["O", "4c", 0, 0.8854, 0.25], ["O", "16h", 0.2217, 0.2771, 0.6374], ["Cl", "4a", 0, 0, 0], ["Cl", "4c", 0, 0.506, 0.25]], "relaxed_in": "r²SCAN", "starting_structure": "a calculated one from the Open Quantum Materials Database"}, "ground_state": {"method": "r²SCAN", "program": "our DFT code", "energy_above_hull_meV_per_atom": 0, "magnetic_order": "antiferromagnetic"}, "notes_on_the_results": {"notes": ["The highest energy at which Ba 5p holds most of the states is −12.59 eV, and the next band begins 5.15 eV above that.", "The remaining notes are on the crystal's structure and ground state.", "Without a U, the gap in r²SCAN of a compound with moments on an open d shell can be several times too narrow."]}, "run_times": {"this_property": ["Our DFT code, r²SCAN single point with density of states, 2 runs (44 atoms, 36 k-points, 240-point k-mesh for the density of states, spin-polarised): 7.5 to 8.1 min each on 16 vCPUs (Intel Xeon).", "Of these, the runs added for the analysis of the shells (methods run: r²SCAN) used 2.2 vCPU-hours.", "Of these, the runs added for the analysis of the band edges (methods run: r²SCAN) used 2.0 vCPU-hours.", "A calculation may also rest on runs that weren't added for it."]}}